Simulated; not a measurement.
{"formula": "RbCoNbSe3", "space_group": "P2_1/m", "property": "orbital make-up of the electronic states", "method": {"name": "r²SCAN, with Löwdin's projections of the states", "program": "our DFT code", "known_error": "In our tests on 61 crystals, our DFT code and VASP agreed within 0.05 eV on a centre and 1 point on a share nine times in ten, but another choice of orbitals often changes a share by 10 to 60% of itself, and typically moves a centre by 0.1 eV, or by 0.3 for an early metal's d and 0.7 for a metal's p."}, "notes": ["Our DFT code projects the states on free atoms' orbitals, made orthogonal by Löwdin's method, and our own script averages over energy, so counts and shares are approximate.", "A shell's centre is the mean energy of the middle 80% of its filled states, over all its element's atoms, and its marks are the means around their 10% and 90% points. Its count includes its share of the bonds, so a formally empty shell has one too.", "Energies are from the valence-band top, and states are counted down to −12 eV, or −17 for Rb 4p, Nb 4d and Se 4p. A shell may have gaps between its marks, so its centre is a mean and needn't be a level. Weight in a distant band can pull a mark far out, and the centre too.", "The shares of the highest filled and the lowest empty state are means over any states that are degenerate with them. Those within 0.3 eV can differ, since a flatter band nearby can outweigh that state.", "The rest of the states lies in shells that aren't named, such as most elements' outer s, or in no orbital, as between the atoms. Most metals' empty p shells aren't projected on, so their neighbours' counts and shares take in part of that weight.", "These states are calculated without spin–orbit coupling, which would split Rb 4p and Se 4p.", "The remaining notes are on the crystal's structure and ground state.", "r²SCAN's large moments can open a gap in a chalcogenide or pnictide of Fe, Co or Ni that is really a metal, as FeSe is, though a real gap may also be over twice as wide.", "r²SCAN can choose the wrong magnetic order, or give one to a crystal that really has none.", "r²SCAN puts the magnetic metals Cr, Fe and Co too low in energy beside many of their compounds, so this crystal's energy above the hull may be too high."], "values": {"filled_shells": {"Rb 4p": {"electrons_per_atom": 6.0, "centre_eV": -12.05, "lower_mark_eV": -12.5, "upper_mark_eV": -11.9}, "Co 3d": {"electrons_per_atom": 7.7, "centre_eV": -2.24, "lower_mark_eV": -4.4, "upper_mark_eV": -0.6}, "Nb 4d": {"electrons_per_atom": 4.0, "centre_eV": -3.16, "lower_mark_eV": null, "upper_mark_eV": -0.7}, "Se 4p": {"electrons_per_atom": 4.7, "centre_eV": -3.55, "lower_mark_eV": -5.3, "upper_mark_eV": -1.4}}, "shares_within_0.3_eV_of_the_valence_band_top_percent": {"Co 3d": 48, "Nb 4d": 31, "Se 4p": 16, "the rest": 4}, "shares_within_0.3_eV_of_the_conduction_band_bottom_percent": {"Nb 4d": 69, "Se 4p": 16, "Co 3d": 8, "the rest": 7}, "shares_of_the_highest_filled_state_percent": {"Co 3d": 49, "Nb 4d": 35, "Se 4p": 12, "the rest": 3}, "shares_of_the_lowest_empty_state_percent": {"Nb 4d": 76, "Se 4p": 13, "Co 3d": 3, "the rest": 8}}, "structure": {"cell": {"a": 9.01, "b": 3.708, "c": 9.861, "beta": 116.68}, "sites": [["Rb", "2e", 0.2455, 0.25, 0.2582], ["Co", "2e", 0.086, 0.25, 0.6079], ["Nb", "2e", 0.7042, 0.25, 0.1755], ["Se", "2e", 0.1115, 0.25, 0.8577], ["Se", "2e", 0.5281, 0.25, 0.8652], ["Se", "2e", 0.7834, 0.25, 0.4572]], "relaxed_in": "r²SCAN", "starting_structure": "a calculated one from the Alexandria database"}, "ground_state": {"method": "r²SCAN", "program": "our DFT code", "energy_above_hull_meV_per_atom": 35, "magnetic_order": "antiferromagnetic"}, "notes_on_the_results": {"notes": ["Part of Nb 4d lies far down, among the s bands, which pull its lower mark down to −8.1 eV, so that isn't given as a value.", "The highest energy at which Rb 4p holds most of the states is −11.81 eV, and the next band begins 5.80 eV above that."]}, "run_times": {"this_property": ["Our DFT code, r²SCAN single point with density of states (24 atoms, 72 k-points, 360-point k-mesh for the density of states, spin-polarised): 6.5 min on 16 vCPUs (Intel Xeon)."]}}